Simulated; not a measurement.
{"formula": "Bi2SnO5", "space_group": "Pnma", "property": "spin–orbit splittings at the band edges", "method": {"name": "r²SCAN with spin–orbit coupling", "program": "dft", "known_error": "In our tests on 11 semiconductors with no atom heavier than tellurium, r²SCAN's split-off energies were typically 5% under the measured ones (in Carrier and Wei, arXiv:cond-mat/0403409), while its gaps are usually too narrow, and its spin splittings have had only one test against measurement (Sakano et al., arXiv:1205.3005)."}, "notes": ["The bands, and so the gap, were made self-consistent with spin–orbit coupling, with no atom moved.", "The crystal has an inversion, which with time reversal keeps every level twofold, so no band's spins are split.", "Coordinates of k are in the reciprocal axes of the conventional cell.", "The remaining notes are on the crystal's structure and ground state.", "The gap in r²SCAN is typically 20 to 30% too narrow, by our tests.", "With spin–orbit coupling a gap in r²SCAN is usually too narrow, so it needn't be nearer the real one than the gap without."], "caution": "The crystal's structure or ground state is in some doubt; see the notes after the results.", "structure": {"cell": {"a": 8.05, "b": 3.823, "c": 15.898}, "sites": [["Bi", "4c", 0.1333, 0.25, 0.079], ["Bi", "4c", 0.1758, 0.25, 0.7461], ["Sn", "4c", 0.0968, 0.25, 0.4261], ["O", "4c", 0.226, 0.25, 0.3159], ["O", "4c", 0.308, 0.25, 0.4972], ["O", "4c", 0.3749, 0.25, 0.1429], ["O", "4c", 0.3989, 0.25, 0.6717], ["O", "4c", 0.4351, 0.25, 0.9577]], "relaxed_in": "r²SCAN", "starting_structure": "a calculated one from the Alexandria database"}, "values": {"r²SCAN_gap_without_the_coupling_eV": 1.86, "r²SCAN_gap_with_the_coupling_eV": 1.6, "valence_top_at": "near k = (0, 0.48, 0)", "conduction_bottom_at": "near k = (0.25, 0, 0)", "valence_spin_splitting_meV": 0, "valence_spin_splitting_coefficient_α_eV_Å": 0, "conduction_spin_splitting_meV": 0, "conduction_spin_splitting_coefficient_α_eV_Å": 0}, "ground_state": {"method": "r²SCAN", "program": "dft", "energy_above_hull_meV_per_atom": 87, "magnetic_order": "none"}, "notes_on_the_results": {"notes": ["Without the coupling, neither edge is a threefold level that lies clear of the other bands, so no split-off energy is given.", "The remaining notes are on the crystal's structure and ground state.", "The ground state's band edges weren't searched for again with spin–orbit coupling, so its gap with that may be too wide."]}, "run_times": {"this_property": ["r²SCAN+SOC single point with band energies (32 atoms, 16 k-points, with a search for the band edges over many further k-points): 28 s on 16 vCPUs (AMD EPYC)."]}}